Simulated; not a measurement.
{"formula": "PtCr2O6", "space_group": "Pnnm", "property": "magnetic ground state among collinear orders", "method": {"name": "r²SCAN+U (U = 1 eV on Cr)", "program": "dft", "known_error": "On oxides and halides with a U in our tests, it told rightly whether a magnet has a net moment or is an antiferromagnet in 158 of 184, missed measured ordered moments by 0.3 μB on average, and gave an order to 10 of 11 that really have none. Its competing phases and elements may have used any of our builds. Put on one zero, their energies agreed within 0.13 meV per atom in nine of ten, but about one magnetic run in fifty ended in another state."}, "notes": ["The moments are spins alone, and a site's is that within a sphere whose radius is about 0.4 of its atom's shortest bond.", "A label such as O1 counts that element's sites, in the structure's order.", "The values with spin–orbit coupling rest on a further run, with no atom moved and the spins started along c. All the others leave it out.", "The polarisation is averaged over about 0.1 eV."], "caution": "Some of these results are doubtful; see the notes after them.", "values": {"magnetic_order": "ferromagnetic", "kind_of_order_is_decided_in_this_method": true, "net_moment_μB_per_formula_unit": 4.0, "magnetisation_T": 0.5, "site_moments_μB": {"Pt": -0.09, "Cr": 1.96, "O1": -0.09, "O2": -0.12}, "spin_polarisation_at_fermi_level_percent": 100, "whole_band_gap_of_the_insulating_spin_eV": 2.37, "with_spin_orbit": {"sizes_of_spin_moments_μB": {"Cr": 1.96}, "net_spin_moment_μB_per_formula_unit": 4.01}, "without_it_on_the_same_k_points": {"sizes_of_spin_moments_μB": {"Cr": 1.96}, "net_spin_moment_μB_per_formula_unit": 4.0}, "list_of_orders": [{"order": "parallel spins", "energy_meV_per_magnetic_atom": 0}, {"order": "spins opposed in none of the Cr–Cr pairs at 3.04 Å, 1/4 at 3.56 Å and half at 4.46 Å", "energy_meV_per_magnetic_atom": 21}, {"order": "spins opposed in all of the Cr–Cr pairs at 3.04 Å, none at 3.56 Å and none at 4.46 Å", "energy_meV_per_magnetic_atom": 22}, {"order": "spins opposed in none of the Cr–Cr pairs at 3.04 Å, half at 3.56 Å and none at 4.46 Å", "energy_meV_per_magnetic_atom": 27}]}, "structure": {"cell": {"a": 4.461, "b": 5.151, "c": 8.176}, "sites": [["Pt", "2a", 0, 0, 0], ["Cr", "4f", 0, 0.5, 0.1859], ["O", "4g", 0.2011, 0.3438, 0], ["O", "8h", 0.2366, 0.8254, 0.1724]], "relaxed_in": "r²SCAN+U (U = 1 eV on Cr)", "starting_structure": "a calculated one from the Alexandria database"}, "ground_state": {"method": "r²SCAN+U", "program": "dft", "energy_above_hull_meV_per_atom": 63}, "notes_on_the_results": {"notes": ["By their coarse meshes of k-points, the list's energies can be several meV off.", "This is the lowest state found from 19 collinear starts. The list's distances and energies, per Cr, are from rougher runs with fewer k-points, on the structure relaxed from parallel spins. With the two compared states relaxed and with the full k-points, the best other state (spins opposed in all of the pairs at 3.04 Å, none at 3.56 Å and none at 4.46 Å) lies 18.1 meV per Cr higher. The gap depends on the magnetic order: on the k-points of the final runs in r²SCAN+U, an order with opposed spins at +18.1 meV per Cr has a gap of about 0.6 eV, where the given order has none. The list leaves out further states, from +31 up.", "The electrons with a U may settle in several states, and this is the lowest that a search found in this cell.", "It is a half-metal, with its gap in the minority spin.", "The crystal comes out as a metal with its U, which suits insulators: a U favours moments, and an order of charges or orbitals that would open a gap can be missed."]}}